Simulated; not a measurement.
{"formula": "Li2Ga2GeS6", "space_group": "Fdd2", "property": "spin–orbit splittings at the band edges", "method": {"name": "r²SCAN with spin–orbit coupling", "program": "dft", "known_error": "In our tests on 11 semiconductors with no atom heavier than tellurium, r²SCAN's split-off energies were typically 5% under the measured ones (in Carrier and Wei, arXiv:cond-mat/0403409), while its gaps are usually too narrow, and its spin splittings have had only one test against measurement (Sakano et al., arXiv:1205.3005)."}, "notes": ["The bands, and so the gap, were made self-consistent with spin–orbit coupling, with no atom moved.", "Coordinates of k are in the reciprocal axes of the conventional cell.", "The remaining notes are on the crystal's structure and ground state.", "The gap in r²SCAN is typically 20 to 30% too narrow, by our tests."], "structure": {"cell": {"a": 12.245, "b": 22.861, "c": 6.861}, "sites": [["Li", "16b", 0.0824, 0.2035, 0], ["Ga", "16b", 0.1108, 0.1161, 0.5563], ["Ge", "8a", 0, 0, 0.2645], ["S", "16b", 0.0574, 0.427, 0.5796], ["S", "16b", 0.067, 0.3685, 0.1062], ["S", "16b", 0.1022, 0.2735, 0.692]], "relaxed_in": "r²SCAN", "starting_structure": "a calculated one from the Materials Project"}, "values": {"r²SCAN_gap_without_the_coupling_eV": 3.01, "r²SCAN_gap_with_the_coupling_eV": 3.01, "valence_top_at": "Γ", "conduction_bottom_at": "near k = (0.02, 0.02, 0.44)", "valence_spin_splitting_meV": 0, "valence_spin_splitting_coefficient_α_eV_Å": "under 0.05", "conduction_spin_splitting_meV": 0}, "measured": ["Measured: band gap 3.36 eV (orthorhombic, approximate value).", "Measured: band gap 3.72 eV (orthorhombic, 80 K)."], "ground_state": {"method": "r²SCAN", "program": "dft", "energy_above_hull_meV_per_atom": 33, "magnetic_order": "none"}, "notes_on_the_results": {"notes": ["Without the coupling, neither edge is a threefold level that lies clear of the other bands, so no split-off energy is given.", "Spins at the valence edge: the band's two branches lie within 1 meV of each other. Near Γ they have no splitting that is linear in k, or one with a coefficient under 0.05 eV Å. The fit gives about 0.028, which is too small to be resolved here.", "Spins at the conduction edge: the band's two branches lie within 1 meV of each other. The edge is a valley away from the k-points at which time reversal makes them meet, so it has no linear coefficient."]}, "run_times": {"this_property": ["r²SCAN+SOC single point with band energies (22 atoms, 20 k-points, with a search for the band edges over many further k-points): 97 s on 16 vCPUs (AMD EPYC)."]}}